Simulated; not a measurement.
{"formula": "La3ZnSi2", "space_group": "Pnma", "property": "magnetic ground state among collinear orders", "method": {"name": "r²SCAN", "program": "dft", "known_error": "On metals with no moment on V to Ni or in an f shell in our tests, it told rightly whether a magnet has a net moment or is an antiferromagnet in 4 of 7, gave moments to 7 of 18 that have no magnetic order, and made weak magnets' moments several times too large. Its competing phases and elements may have used any of our builds. Put on one zero, their energies agreed within 0.13 meV per atom in nine of ten, but about one magnetic run in fifty ended in another state."}, "notes": ["The moments are spins alone, and a site's is that within a sphere whose radius is about 0.4 of its atom's shortest bond.", "A label such as La1 counts that element's sites, in the structure's order.", "The polarisation is averaged over about 0.1 eV.", "r²SCAN can give a metal moments that are too large, or that the real one lacks, and can choose the wrong order."], "caution": "Some of these results are doubtful; see the notes after them.", "structure": {"cell": {"a": 12.232, "b": 4.31, "c": 12.124}, "sites": [["La", "4c", 0.0609, 0.25, 0.1161], ["La", "4c", 0.1945, 0.25, 0.797], ["La", "4c", 0.3786, 0.25, 0.0643], ["Zn", "4c", 0.1371, 0.25, 0.362], ["Si", "4c", 0.3022, 0.25, 0.4872], ["Si", "4c", 0.4635, 0.25, 0.8195]], "relaxed_in": "r²SCAN", "starting_structure": "a calculated one from the Alexandria database"}, "values": {"magnetic_order": "ferromagnetic", "kind_of_order_is_decided_in_this_method": true, "net_moment_μB_per_formula_unit": 0.95, "magnetisation_T": 0.069, "site_moments_μB": {"La1": 0.18, "La2": 0.08, "La3": 0.1}, "spin_polarisation_at_fermi_level_percent": 72, "list_of_orders": [{"order": "parallel spins", "energy_meV_per_magnetic_atom": 0}, {"order": "spins opposed in half of the La1–La1 pairs at 6.92 Å and none at 7.21 Å", "energy_meV_per_magnetic_atom": 8.9}, {"order": "spins opposed in all of the La1–La1 pairs at 6.92 Å and none at 7.21 Å", "energy_meV_per_magnetic_atom": 13.7}, {"order": "spins opposed in all of the La1–La1 pairs at 6.92 Å and all at 7.21 Å (0.2 μB on only half of the La)", "energy_meV_per_magnetic_atom": 14.1}]}, "ground_state": {"method": "r²SCAN", "program": "dft", "energy_above_hull_meV_per_atom": 22}, "notes_on_the_results": {"notes": ["By their coarse meshes of k-points, the list's energies can be several meV off.", "This is the lowest state found from 12 collinear starts. The list's distances and energies, per magnetic atom, are from rougher runs with fewer k-points, on the structure relaxed from parallel spins. With the two compared states relaxed and with the full k-points, the best other state lies 5.6 meV per magnetic atom higher. Most of the moment lies outside the spheres of the atoms that count as magnetic, so these energies aren't couplings between those atoms' spins. The list leaves out the state without moments, which lies at +45. The atoms that count as magnetic here are 2/3 of the La."]}}